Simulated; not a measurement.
{"formula": "Ti2Sb", "space_group": "P4/nmm", "property": "electric field gradients and quadrupole couplings", "method": {"name": "r²SCAN", "program": "dft", "known_error": "In our tests on 74 crystals, none a known magnet or with a U, 83 quadrupole couplings lay typically 10% from the measured ones, but small ones can be far off, and in four salts with nearly degenerate d orbitals Fe's Mössbauer splittings were mostly 1.6 to 3 times too large."}, "notes": ["The gradients are for atoms at rest. Vzz is the tensor's principal value of largest size. A coupling is the size of eQVzz/h, for the isotope's tabulated quadrupole moment Q (Stone, IAEA, INDC(NDS)-0833, 2021). A site's number counts its element's sites in the structure's order.", "Spin–orbit coupling is left out, which can move the gradients at and beside Sb. In our tests it moved some heavy elements' by next to nothing, and Bi's in Bi₂Se₃ by over half.", "The gradients are those of the magnetic state, whose order, uneven filling of the orbitals or slight distortion can give a site a gradient or an asymmetry that the structure's symmetry forbids. Where it makes a site's atoms differ, the largest is given. An NQR line leaves out the hyperfine field of that order, which would split it."], "caution": "Some of these results are doubtful; see the notes after them.", "values": {"sites": {"Ti1": {"Vzz_1e21_V_per_m2": 1.27, "asymmetry": 0.0, "isotope": "49Ti", "quadrupole_coupling_size_MHz": 7.59, "highest_NQR_line_MHz": 1.63}, "Ti2": {"Vzz_1e21_V_per_m2": -5.44, "asymmetry": 0.0, "isotope": "49Ti", "quadrupole_coupling_size_MHz": 32.5, "highest_NQR_line_MHz": 6.96}, "Sb": {"Vzz_1e21_V_per_m2": -3.5, "asymmetry": 0.0, "Vzz_axis": "along c (towards a neighbouring Ti)", "isotope": "121Sb", "quadrupole_coupling_size_MHz": 46.0, "highest_NQR_line_MHz": 13.8}}}, "structure": {"origin_choice": 2, "cell": {"a": 3.956, "c": 7.328}, "sites": [["Ti", "2a", 0.75, 0.25, 0], ["Ti", "2c", 0.25, 0.25, 0.3413], ["Sb", "2c", 0.25, 0.25, 0.7231]], "relaxed_in": "r²SCAN", "starting_structure": "a calculated one from the Alexandria database"}, "ground_state": {"method": "r²SCAN", "program": "dft", "energy_above_hull_meV_per_atom": 17, "magnetic_order": "antiferromagnetic"}, "notes_on_the_results": {"notes": ["By Löwdin's projections, Sb's p orbital along the axis of Vzz holds 1.36 electrons, and the two across it 1.31 each on average. These counts move charge from anions to cations, so they compare only between sites with like neighbours, and to about 0.03 electron. In our tests an imbalance of under 0.2 electron followed the gradient poorly.", "At Ti1 and Ti2, a coarser mesh of k-points may change the gradient by up to a quarter, or by 0.04 × 10²¹ V/m² where it is small.", "The remaining notes are on the crystal's structure and ground state.", "The crystal's relaxation began in space group C2/m with 6 atoms in the primitive cell, and ended within 0.03 Å of the higher symmetry of space group P4/nmm.", "The crystal lies 17 meV per atom above another structure of this formula, one from our own calculations in space group Cmce.", "Only some starts reach its moments, and DFT often gives such a metal moments that the real one lacks, so this one's may not be real."]}, "run_times": {"this_property": ["r²SCAN single point with electric field gradients, 2 runs (12 atoms, spin-polarised): 61 s (768 k-points) and 1.9 min (392 k-points) on 16 vCPUs (AMD EPYC).", "r²SCAN single point (12 atoms, 400 k-points, spin-polarised): 88 s on 16 vCPUs (AMD EPYC).", "Together these used 69 vCPU-minutes."]}}